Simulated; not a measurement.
{"formula": "C12H16O5", "space_group": "P-1", "property": "spin–orbit splittings at the band edges", "method": {"name": "r²SCAN with spin–orbit coupling", "program": "dft", "known_error": "In our tests on 11 semiconductors with no atom heavier than tellurium, r²SCAN's split-off energies were typically 5% under the measured ones (in Carrier and Wei, arXiv:cond-mat/0403409), while its gaps are usually too narrow, and its spin splittings have had only one test against measurement (Sakano et al., arXiv:1205.3005)."}, "notes": ["The bands, and so the gap, were made self-consistent with spin–orbit coupling, with no atom moved.", "The crystal has an inversion, which with time reversal keeps every level twofold, so no band's spins are split.", "Coordinates of k are in the reciprocal axes of the conventional cell.", "The remaining notes are on the crystal's structure and ground state.", "In a crystal of molecules, the gap in r²SCAN+rVV10 was typically 35 to 45% narrower than by G₀W₀ in our tests."], "structure": {"cell": {"a": 6.155, "b": 9.826, "c": 10.56, "alpha": 112.09, "beta": 95.37, "gamma": 103.15}, "sites": [["C", "2i", 0.002, 0.2931, 0.4149], ["C", "2i", 0.0054, 0.1824, 0.0638], ["C", "2i", 0.0389, 0.3318, 0.8837], ["C", "2i", 0.0581, 0.3013, 0.6369], ["C", "2i", 0.0571, 0.4094, 0.7849], ["C", "2i", 0.1734, 0.7381, 0.0987], ["C", "2i", 0.1634, 0.8258, 0.4457], ["C", "2i", 0.19, 0.8136, 0.0103], ["C", "2i", 0.2272, 0.7967, 0.5753], ["C", "2i", 0.2181, 0.2544, 0.0493], ["C", "2i", 0.2342, 0.3272, 0.9589], ["C", "2i", 0.3544, 0.9369, 0.7048], ["H", "2i", -0.0074, 0.122, 0.1312], ["H", "2i", 0.0083, 0.6346, 0.6409], ["H", "2i", 0.0854, 0.5424, 0.2203], ["H", "2i", 0.1047, 0.2166, 0.3687], ["H", "2i", 0.1357, 0.9388, 0.4775], ["H", "2i", 0.2136, 0.5038, 0.8211], ["H", "2i", 0.2554, 0.0192, 0.7342], ["H", "2i", 0.2972, 0.8222, 0.385], ["H", "2i", 0.3263, 0.732, 0.1538], ["H", "2i", 0.3568, 0.8686, -0.0008], ["H", "2i", 0.337, 0.5515, 0.6109], ["H", "2i", 0.3709, 0.2543, 0.1094], ["H", "2i", 0.392, 0.9048, 0.7907], ["H", "2i", 0.3998, 0.381, 0.9458], ["H", "2i", 0.5017, 0.3343, 0.6145], ["H", "2i", 0.5154, 0.9924, 0.6862], ["O", "2i", 0.1052, 0.3904, 0.5578], ["O", "2i", 0.224, 0.2209, 0.6327], ["O", "2i", 0.3673, 0.6938, 0.5287], ["O", "2i", 0.4466, 0.653, 0.6387], ["O", "2i", 0.4437, 0.3337, 0.698]], "relaxed_in": "r²SCAN+rVV10", "starting_structure": "a measured one from the Crystallography Open Database"}, "values": {"r²SCAN_gap_without_the_coupling_eV": 4.47, "r²SCAN_gap_with_the_coupling_eV": 4.47, "valence_top_at": "zone-boundary point k = (0, 0, 0.5)", "conduction_bottom_at": "near k = (−0.35, 0.04, 0.58)", "valence_spin_splitting_meV": 0, "valence_spin_splitting_coefficient_α_eV_Å": 0, "conduction_spin_splitting_meV": 0, "conduction_spin_splitting_coefficient_α_eV_Å": 0}, "ground_state": {"method": "r²SCAN+rVV10", "program": "dft", "energy_above_hull_meV_per_atom": 338, "magnetic_order": "none"}, "notes_on_the_results": {"notes": ["Without the coupling, neither edge is a threefold level that lies clear of the other bands, so no split-off energy is given.", "The remaining notes are on the crystal's structure and ground state.", "Its volume ends 5% smaller than in the measured structure from which it began. The calculation leaves out thermal and zero-point expansion."]}, "run_times": {"this_property": ["r²SCAN single point, 2 runs (66 atoms): 7 s (24 k-points) and 50 s (96 k-points) on 16 vCPUs.", "r²SCAN single point with band energies, 2 runs (66 atoms, 24 k-points, bands at 53 k-points): 36 to 63 s each on 16 vCPUs (Intel Xeon).", "r²SCAN+SOC single point with band energies (66 atoms, 24 k-points, with a search for the band edges over many further k-points): 83 s on 16 vCPUs (Intel Xeon).", "Together these used 64 vCPU-minutes."]}}